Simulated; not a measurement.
{"formula": "KBa4Sb3O", "space_group": "I4/mcm", "property": "orbital make-up of the electronic states", "method": {"name": "r²SCAN+rVV10, with Löwdin's projections of the states", "program": "our DFT code", "known_error": "In our tests on 61 crystals, our DFT code and VASP agreed within 0.05 eV on a centre and 1 point on a share nine times in ten, but another choice of orbitals often changes a share by 10 to 60% of itself, and typically moves a centre by 0.1 eV, or by 0.3 for an early metal's d and 0.7 for a metal's p."}, "notes": ["Our DFT code projects the states on free atoms' orbitals, made orthogonal by Löwdin's method, and our own script averages over energy, so counts and shares are approximate.", "A shell's centre is the mean energy of the middle 80% of its filled states, over all its element's atoms, and its marks are the means around their 10% and 90% points. Its count includes its share of the bonds, so a formally empty shell has one too.", "What a shell has below the lowest energy that is counted, as in the 2s bands of N, O and F, is left out, so its count can be short.", "Energies are from the valence-band top, and states are counted down to −12 eV, or −17 for K 3p, Ba 5p and Sb 5s. A shell may have gaps between its marks, so its centre is a mean and needn't be a level. Weight in a distant band can pull a mark far out, and the centre too.", "The shares of the highest filled and the lowest empty state are means over any states that are degenerate with them. Those within 0.3 eV can differ, since a flatter band nearby can outweigh that state.", "The rest of the states lies in shells that aren't named, such as most elements' outer s, or in no orbital, as between the atoms. Most metals' empty p shells aren't projected on, so their neighbours' counts and shares take in part of that weight.", "The empty d shell of Ba is projected on for the shares, and not for the counts.", "The d shell of Ba is wide enough to take in part of the neighbours' states, so its weight in the filled states can be too high.", "These states are calculated without spin–orbit coupling, which would split Ba 5p and Sb 5p.", "The remaining notes are on the crystal's structure and ground state.", "The gap in r²SCAN+rVV10 is typically 20 to 30% too narrow, by our tests."], "values": {"filled_shells": {"K 3p": {"electrons_per_atom": 6.0, "centre_eV": -14.37, "lower_mark_eV": -14.4, "upper_mark_eV": -14.3}, "Ba 5p": {"electrons_per_atom": 5.9, "centre_eV": -13.07, "lower_mark_eV": -13.5, "upper_mark_eV": -12.6}, "Sb 5s": {"electrons_per_atom": 1.8, "centre_eV": -7.92, "lower_mark_eV": -9.2, "upper_mark_eV": -7.1}, "Sb 5p": {"electrons_per_atom": 4.5, "centre_eV": -1.04, "lower_mark_eV": -2.2, "upper_mark_eV": -0.3}, "O 2p": {"electrons_per_atom": 5.3, "centre_eV": -2.66, "lower_mark_eV": -2.8, "upper_mark_eV": -2.2}}, "shares_within_0.3_eV_of_the_valence_band_top_percent": {"Sb 5p": 79, "Ba 5d": 16, "the rest": 5}, "shares_within_0.3_eV_of_the_conduction_band_bottom_percent": {"Ba 5d": 47, "Sb 5p": 36, "Sb 5s": 4, "O 2p": 1, "the rest": 11}, "shares_of_the_highest_filled_state_percent": {"Sb 5p": 80, "Ba 5d": 16, "the rest": 4}, "shares_of_the_lowest_empty_state_percent": {"Ba 5d": 50, "Sb 5p": 33, "Sb 5s": 5, "the rest": 12}}, "structure": {"cell": {"a": 8.839, "c": 16.552}, "sites": [["K", "4c", 0, 0, 0], ["Ba", "16l", 0.159, 0.659, 0.1546], ["Sb", "4a", 0, 0, 0.25], ["Sb", "8h", 0.3843, 0.8843, 0], ["O", "4b", 0, 0.5, 0.25]], "relaxed_in": "r²SCAN+rVV10", "starting_structure": "a calculated one from the Materials Project"}, "ground_state": {"method": "r²SCAN+rVV10", "program": "our DFT code", "energy_above_hull_meV_per_atom": 0, "magnetic_order": "none"}, "notes_on_the_results": {"notes": ["The highest energy at which K 3p holds most of the states is −14.33 eV, and the next band begins 0.65 eV above that. The highest energy at which Ba 5p holds most of the states is −12.33 eV, and the next band begins 3.05 eV above that."]}, "run_times": {"this_property": ["Our DFT code, r²SCAN+rVV10 single point with density of states, 2 runs (18 atoms, 4×4×4 k-mesh, 7×7×7 k-mesh for the density of states): 42 to 53 s each on 16 vCPUs (AMD EPYC).", "Of these, the runs added for the analysis of the shells (methods run: r²SCAN+rVV10) used 14 vCPU-minutes.", "Of these, the runs added for the analysis of the band edges (methods run: r²SCAN+rVV10) used 11 vCPU-minutes.", "A calculation may also rest on runs that weren't added for it."]}}